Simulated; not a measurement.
{"formula": "Hg6TiP4Cl7", "space_group": "Pa-3", "property": "orbital make-up of the electronic states", "method": {"name": "r²SCAN, with Löwdin's projections of the states", "program": "our DFT code", "known_error": "In our tests on 61 crystals, our DFT code and VASP agreed within 0.05 eV on a centre and 1 point on a share nine times in ten, but another choice of orbitals often changes a share by 10 to 60% of itself, and typically moves a centre by 0.1 eV, or by 0.3 for an early metal's d and 0.7 for a metal's p."}, "notes": ["Our DFT code projects the states on free atoms' orbitals, made orthogonal by Löwdin's method, and our own script averages over energy, so counts and shares are approximate.", "A shell's centre is the mean energy of the middle 80% of its filled states, over all its element's atoms, and its marks are the means around their 10% and 90% points. Its count includes its share of the bonds, so a formally empty shell has one too.", "Energies are from the valence-band top, and states are counted down to −17 eV. A shell may have gaps between its marks, so its centre is a mean and needn't be a level. Weight in a distant band can pull a mark far out, and the centre too.", "The shares of the highest filled and the lowest empty state are means over any states that are degenerate with them. Those within 0.3 eV can differ, since a flatter band nearby can outweigh that state.", "The rest of the states lies in shells that aren't named, such as most elements' outer s, or in no orbital, as between the atoms. Most metals' empty p shells aren't projected on, so their neighbours' counts and shares take in part of that weight.", "These states are calculated without spin–orbit coupling, which would split Hg 5d.", "The remaining notes are on the crystal's structure and ground state.", "r²SCAN can choose the wrong magnetic order, or give one to a crystal that really has none."], "caution": "The crystal's structure or ground state is in some doubt; see the notes after the results.", "structure": {"cell": {"a": 11.863}, "sites": [["Hg", "24d", 0.0394, 0.1946, 0.6992], ["Ti", "4a", 0, 0, 0], ["P", "8c", 0.2304, 0.2304, 0.2304], ["P", "8c", 0.3383, 0.3383, 0.3383], ["Cl", "4b", 0.5, 0.5, 0.5], ["Cl", "24d", 0.0395, 0.544, 0.3047]], "relaxed_in": "r²SCAN", "starting_structure": "a calculated one from the Materials Project"}, "values": {"filled_shells": {"Hg 5d": {"electrons_per_atom": 9.9, "centre_eV": -7.46, "lower_mark_eV": -8.3, "upper_mark_eV": -6.6}, "Ti 3d": {"electrons_per_atom": 2.5, "centre_eV": null, "lower_mark_eV": null, "upper_mark_eV": 0.0}, "P 3p": {"electrons_per_atom": 3.8, "centre_eV": null, "lower_mark_eV": null, "upper_mark_eV": -2.0}, "Cl 3p": {"electrons_per_atom": 5.6, "centre_eV": -3.74, "lower_mark_eV": -5.7, "upper_mark_eV": -2.2}}, "shares_within_0.3_eV_of_the_valence_band_top_percent": {"Ti 3d": 79, "Cl 3p": 12, "P 3p": 4, "Hg 5d": 1, "the rest": 4}, "shares_within_0.3_eV_of_the_conduction_band_bottom_percent": {"Ti 3d": 70, "Cl 3p": 9, "P 3p": 5, "Hg 5d": 1, "the rest": 15}, "shares_of_the_highest_filled_state_percent": {"Ti 3d": 76, "Cl 3p": 13, "P 3p": 5, "Hg 5d": 1, "the rest": 5}, "shares_of_the_lowest_empty_state_percent": {"Ti 3d": 63, "Cl 3p": 7, "P 3p": 6, "Hg 5d": 1, "the rest": 23}}, "ground_state": {"method": "r²SCAN", "program": "our DFT code", "energy_above_hull_meV_per_atom": 0, "magnetic_order": "antiferromagnetic"}, "notes_on_the_results": {"notes": ["Part of Ti 3d lies far down, among the s bands, which pull its lower mark down to −8.8 eV, and can pull its centre too, which comes out at −3.05 eV, so neither is given as a value.", "Part of P 3p lies far down, among the s bands, which pull its lower mark down to −8.9 eV, and can pull its centre too, which comes out at −4.48 eV, so neither is given as a value.", "The remaining notes are on the crystal's structure and ground state.", "The spins lie 8.4 Å or more apart and hardly couple, so they would be paramagnetic at all but the lowest temperatures.", "In its magnetic order, a distortion shifts atoms by up to 0.01 Å, which is averaged out in the structure that is given.", "Without a U, the gap in r²SCAN of a compound with moments on an open d shell can be several times too narrow."]}, "run_times": {"this_property": ["Our DFT code, r²SCAN single point with density of states, with its SCF unconverged (72 atoms, 3×3×3 k-mesh, 5×5×5 k-mesh for the density of states, spin-polarised): 30 min on 16 vCPUs (Intel Xeon).", "Our DFT code, r²SCAN single point with density of states (72 atoms, 3×3×3 k-mesh, 5×5×5 k-mesh for the density of states, spin-polarised): 52 min on 32 vCPUs (Intel Xeon).", "Together these used 35 vCPU-hours."]}}